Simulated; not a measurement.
{"formula": "Ni5Ga2Al", "space_group": "I4/mmm", "property": "Bader charges", "method": {"name": "r²SCAN, with Bader's analysis of the density", "program": "our DFT code", "known_error": "In our tests on over 100 crystals, our DFT code's and VASP's mean charges of an element differed by 0.01 e in the median, and by about 0.3 e at most, in perchlorates, where our DFT code's match a calculation with all the electrons."}, "notes": ["Sites are numbered by element in the order of the structure's list, and are given only where an element's atoms differ by 0.05 e or more.", "A Bader charge is not an oxidation state: in a salt it's usually smaller, and in an alloy it also counts how the atoms share the space.", "Our own script averages the atoms' charges, and gives any maximum of the density on a bond between two like atoms of a non-metal or metalloid to those atoms.", "Electrons between the atoms, as in an electride, count as an atom's unless the density has a maximum there."], "values": {"mean_charges_e": {"Ni": -0.51, "Ga": 0.32, "Al": 1.91}, "charges_of_unlike_sites_e": {"Ni1": -0.41, "Ni2": -0.54}, "mean_basin_volumes_Å3": {"Ni": 12.6, "Ga": 11.4, "Al": 5.7}}, "structure": {"cell": {"a": 3.718, "c": 13.259}, "sites": [["Ni", "2a", 0, 0, 0], ["Ni", "8g", 0, 0.5, 0.1258], ["Ga", "4e", 0, 0, 0.2463], ["Al", "2b", 0, 0, 0.5]], "relaxed_in": "r²SCAN", "starting_structure": "a calculated one from the Alexandria database"}, "ground_state": {"method": "r²SCAN", "program": "our DFT code", "energy_above_hull_meV_per_atom": 58, "magnetic_order": "none"}, "notes_on_the_results": {"notes": ["The remaining notes are on the crystal's structure and ground state.", "Another structure of this formula, one from OQMD in space group Cmmm, lies 45 meV per atom below the crystal."]}, "run_times": {"this_property": ["Our DFT code, r²SCAN single point with Bader charges (8 atoms, 1,125 k-points): 21 s on 4 vCPUs (AMD EPYC)."]}}